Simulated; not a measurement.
{"material": "amorphous SiO₂/largely crystalline HfO₂ with an oxide layer of 75% Zr and 25% Ga", "family": "dipole layers between amorphous silica and largely crystalline hafnia", "design": {"dopant": "Ga", "codopant": "Zr", "share": 75}, "added_cations_1e14_per_cm2": {"Ga": 1.81, "Zr": 5.44}, "method": "Learned potentials made this structure. NEP89 quenched the two films, and PET-MAD relaxed them, and then, with every mass set to 25 u, melted the middle of the stack at 5000 K, held it at 3200 K for 4.5 ps, cooled it to 1400 K in 9 ps and then to 100 K, and relaxed it. r²SCAN at 500 eV (PAW, Γ point, dipole correction) then relaxed it for up to 12 steps, towards 0.12 eV/Å. Atoms tagged 0 stayed where the potentials put them, and those tagged 2 moved as one body. The undoped stacks' and crystalline oxides' values were calculated beforehand in the DFT code, with the same PAW files. A threshold shift is the vacuum step of a blank, which is the same stack with a layer of HfO₂, less this stack's.", "check_against_measurements": "This method missed its check: for six elements, differences between mean shifts were 0.32 V off, where 0.25 was allowed and predicting no change gives 0.44. That supports a large change's direction, and not its size. The other quantities are unchecked. No measured shift was compared for Ga. No measured shift was compared for Zr.", "limits": "There is no silicon channel, gate metal or fixed charge, and the layer was put at the interface by hand. The potentials have no explicit long-range electrostatics. PET-MAD's energies favour large dipoles more than r²SCAN's do, so it probably exaggerates differences between layers. The slab's free faces can set its gap. The melt's height is fixed by an assumed volume for each oxide, which the added thickness mostly repeats.", "note": "This is one small glass. Its step scatters from glass to glass by 0.6 to 1.2 V, depending on the layer, so only the mean of many is a prediction. A state's shares are as the DFT code divides it among the atoms, and another division would give other shares.", "zero_of_the_shifts": "The blank only adds HfO₂ to HfO₂, which should shift nothing, yet its vacuum step lies 0.26 ± 0.05 V from that of the stack with no layer, for an unknown cause. So the zero of these shifts is unsure by about that much, and those from the blank were mostly more negative than the measured ones. This layer's mean shift is negative from the blank and positive from the stack with no layer, so the calculation doesn't show which way it moves a threshold.", "threshold_shift_of_all_cells_V": {"mean": -0.152, "standard_error": 0.068, "cells": 128, "mean_from_the_stack_with_no_layer": 0.113}, "r2SCAN": {"vacuum_step_hafnia_less_silica_eV": -1.116, "slab_gap_eV": 4.165, "highest_filled_state_shares": {"O": 0.95, "Si": 0.01, "Hf": 0.03, "Zr": 0.01, "Ga": 0.0}, "lowest_empty_state_shares": {"O": 0.46, "Si": 0.0, "Hf": 0.51, "Zr": 0.03, "Ga": 0.0}, "threshold_shift_V": -0.507, "largest_force_left_eV_per_angstrom": 0.107, "dopants": {"Ga": {"effective_coordination_number": 3.94, "oxygen_bond_angstrom": 1.847, "share_of_its_oxygens_on_Si": 0.0, "share_of_its_oxygens_on_Hf": 0.86}, "Zr": {"effective_coordination_number": 5.09, "oxygen_bond_angstrom": 2.081, "share_of_its_oxygens_on_Si": 0.29, "share_of_its_oxygens_on_Hf": 0.64}}, "Si_O_Si_bridges": 44, "oxygens_on_one_Si": 8, "O_O_bonds": 0}, "structure_from_the_learned_potentials": {"cell_angstrom": [10.5, 10.5, 29.0], "elements": "O Si O Si O O O Si Si Si Si O O O O O O O Si O O O O O O O O Si Si O O O Si Si Si Si O O O O O Si O Si Si O O Si O O O Si Si Si O O Si O O O O O O O O O O Si Si O O Si O O O O Hf O Hf O Hf O O O O O O O Hf O O O O Hf O Hf Hf Hf Hf Hf O O O O O O O O Hf Hf O O O O O O O O Hf Hf O O Hf O Hf O O Hf O Hf O Hf O O Hf O Hf O Hf Hf O Hf O O O Zr O O O O O Zr O O O O Zr Zr O O O O Zr Ga O Ga Zr", "tags": "11100011011101111000110011011101001011001111000111100000000100000100000112211211111112122112122122112222121111211122211212222222211211212212112211111111111111111111111", "positions_angstrom": [[9.229, 3.965, 11.402], [4.975, 3.234, 10.234], [5.736, 3.797, 11.584], [8.991, 2.382, 6.359], [5.299, 9.043, 7.258], [9.316, 6.219, 5.273], [2.442, 0.828, 12.948], [9.044, 2.344, 11.578], [4.609, 7.704, 7.841], [2.28, 4.955, 11.325], [7.521, 9.465, 13.052], [1.847, 0.365, 10.479], [9.418, 9.768, 7.62], [10.455, 1.564, 11.941], [7.259, 5.49, 10.076], [3.871, 8.778, 11.701], [4.462, 4.728, 9.68], [3.86, 3.095, 8.146], [1.38, 1.75, 6.718], [6.755, 5.609, 5.265], [3.049, 3.969, 12.32], [4.55, 7.663, 9.428], [10.026, 8.776, 5.272], [5.055, 3.831, 6.006], [7.964, 2.281, 12.768], [8.432, 1.634, 10.218], [8.08, 2.36, 7.712], [4.186, 7.392, 10.984], [9.942, 5.423, 11.201], [9.623, 6.941, 11.82], [10.437, 7.407, 7.47], [6.735, 2.22, 15.86], [5.292, 5.45, 5.939], [2.692, 6.386, 6.29], [2.82, 1.116, 9.447], [8.342, 5.941, 8.898], [5.442, 6.592, 11.661], [9.792, 5.636, 9.592], [0.071, 2.704, 6.631], [8.96, 0.892, 5.654], [1.999, 4.316, 9.816], [1.175, 0.459, 11.951], [0.829, 5.157, 11.955], [9.889, 8.532, 11.47], [9.948, 10.167, 6.122], [8.339, 5.241, 7.458], [8.464, 3.611, 5.44], [7.378, 1.671, 8.984], [8.496, 9.273, 11.761], [0.552, 9.431, 12.285], [6.166, 2.662, 9.346], [4.161, 2.634, 6.624], [5.199, 0.071, 7.773], [8.218, 5.172, 5.839], [0.951, 0.298, 6.119], [2.693, 2.35, 5.952], [10.4, 7.28, 5.84], [2.547, 5.174, 7.383], [3.906, 0.121, 8.751], [10.294, 8.678, 9.894], [8.208, 7.57, 8.739], [5.4, 6.366, 7.306], [3.919, 6.022, 5.255], [6.625, 0.3, 8.48], [1.715, 1.569, 8.281], [3.776, 2.121, 10.413], [4.995, 1.237, 6.647], [9.597, 8.398, 8.47], [3.162, 4.442, 8.711], [3.12, 7.67, 7.184], [1.366, 6.71, 5.438], [6.431, 5.326, 11.491], [5.446, 6.859, 15.856], [1.769, 9.668, 23.74], [1.77, 6.17, 23.745], [1.248, 3.661, 17.489], [1.52, 1.815, 16.657], [1.767, 2.667, 23.741], [3.539, 7.072, 19.789], [7.353, 7.923, 18.787], [3.98, 0.317, 19.453], [10.138, 6.245, 20.035], [2.166, 5.716, 19.496], [5.381, 6.294, 19.987], [2.861, 9.039, 19.53], [4.174, 4.42, 21.731], [8.038, 1.818, 18.667], [9.424, 4.425, 21.73], [2.92, 7.918, 23.316], [4.2, 7.197, 17.916], [0.201, 9.638, 20.101], [9.427, 7.918, 21.731], [9.581, 2.302, 16.108], [2.916, 0.918, 23.313], [6.695, 0.92, 21.927], [7.838, 3.341, 17.23], [0.334, 9.668, 22.211], [5.585, 6.169, 22.215], [1.277, 9.484, 18.344], [9.136, 8.007, 19.693], [9.421, 0.924, 21.728], [1.449, 4.42, 21.926], [9.46, 9.672, 23.679], [9.458, 2.672, 23.681], [1.526, 3.267, 14.978], [9.462, 6.17, 23.687], [8.036, 4.373, 15.261], [7.393, 8.014, 13.814], [4.084, 8.367, 16.145], [0.502, 4.585, 19.204], [6.699, 4.421, 21.925], [5.372, 1.366, 18.451], [0.214, 2.724, 20.042], [10.04, 8.859, 15.341], [4.17, 0.919, 21.731], [7.021, 6.169, 23.744], [4.211, 9.67, 23.689], [8.236, 0.016, 14.066], [5.224, 0.926, 16.141], [8.166, 0.92, 23.312], [9.448, 4.516, 17.782], [4.211, 6.167, 23.684], [8.17, 7.919, 23.315], [1.454, 7.919, 21.925], [2.917, 4.417, 23.315], [7.018, 2.672, 23.742], [6.701, 7.918, 21.927], [5.581, 2.671, 22.215], [7.02, 9.668, 23.741], [9.608, 1.046, 19.592], [7.956, 6.818, 16.466], [5.582, 9.668, 22.216], [5.475, 9.681, 20.115], [2.958, 8.734, 14.335], [0.331, 2.67, 22.212], [7.582, 10.255, 16.794], [8.168, 4.42, 23.314], [1.445, 0.919, 21.924], [9.202, 0.294, 15.702], [0.333, 6.17, 22.215], [8.309, 9.97, 19.878], [6.155, 6.516, 17.991], [4.176, 7.925, 21.734], [4.208, 2.669, 23.683], [6.51, 4.612, 17.86], [6.83, 10.257, 18.618], [6.115, 9.989, 12.508], [7.184, 5.2, 12.939], [10.453, 0.502, 17.79], [4.782, 9.778, 17.48], [2.888, 6.436, 11.112], [10.454, 4.258, 15.849], [2.37, 0.818, 18.313], [0.262, 6.146, 15.668], [4.921, 4.156, 14.452], [10.241, 8.107, 18.017], [4.227, 10.085, 13.145], [7.037, 6.351, 14.742], [2.12, 8.71, 16.703], [4.985, 1.625, 13.889], [0.851, 0.481, 15.282], [3.438, 1.768, 16.002], [6.656, 3.183, 13.953], [1.327, 9.211, 14.985], [5.11, 9.758, 15.024], [9.682, 7.397, 16.394], [3.385, 2.978, 14.01]]}, "structure_after_r2SCAN": {"cell_angstrom": [10.5, 10.5, 29.0], "elements": "O Si O Si O O O Si Si Si Si O O O O O O O Si O O O O O O O O Si Si O O O Si Si Si Si O O O O O Si O Si Si O O Si O O O Si Si Si O O Si O O O O O O O O O O Si Si O O Si O O O O Hf O Hf O Hf O O O O O O O Hf O O O O Hf O Hf Hf Hf Hf Hf O O O O O O O O Hf Hf O O O O O O O O Hf Hf O O Hf O Hf O O Hf O Hf O Hf O O Hf O Hf O Hf Hf O Hf O O O Zr O O O O O Zr O O O O Zr Zr O O O O Zr Ga O Ga Zr", "tags": "11100011011101111000110011011101001011001111000111100000000100000100000112211211111112122112122122112222121111211122211212222222211211212212112211111111111111111111111", "positions_angstrom": [[9.2, 3.984, 11.388], [4.948, 3.212, 10.214], [5.708, 3.78, 11.558], [8.991, 2.382, 6.359], [5.299, 9.043, 7.258], [9.316, 6.219, 5.273], [2.356, 0.88, 12.908], [9.006, 2.367, 11.55], [4.609, 7.704, 7.841], [2.234, 4.953, 11.283], [7.36, 9.454, 12.94], [1.813, 0.342, 10.463], [9.418, 9.768, 7.62], [10.421, 1.604, 11.892], [7.223, 5.486, 10.035], [3.774, 8.757, 11.655], [4.452, 4.722, 9.677], [3.86, 3.095, 8.146], [1.38, 1.75, 6.718], [6.755, 5.609, 5.265], [3.017, 3.974, 12.263], [4.558, 7.657, 9.422], [10.026, 8.776, 5.272], [5.055, 3.831, 6.006], [7.935, 2.292, 12.737], [8.412, 1.642, 10.2], [8.08, 2.36, 7.712], [4.134, 7.38, 10.955], [9.906, 5.444, 11.21], [9.587, 6.959, 11.825], [10.437, 7.407, 7.47], [6.572, 2.225, 15.758], [5.292, 5.45, 5.939], [2.692, 6.386, 6.29], [2.801, 1.095, 9.443], [8.342, 5.941, 8.898], [5.369, 6.56, 11.649], [9.783, 5.65, 9.599], [0.071, 2.704, 6.631], [8.96, 0.892, 5.654], [1.974, 4.293, 9.786], [1.109, 0.489, 11.919], [0.8, 5.174, 11.941], [9.817, 8.549, 11.459], [9.948, 10.167, 6.122], [8.339, 5.241, 7.458], [8.464, 3.611, 5.44], [7.362, 1.675, 8.972], [8.402, 9.258, 11.695], [0.455, 9.474, 12.296], [6.144, 2.66, 9.325], [4.161, 2.634, 6.624], [5.199, 0.071, 7.773], [8.218, 5.172, 5.839], [0.951, 0.298, 6.119], [2.693, 2.35, 5.952], [10.4, 7.28, 5.84], [2.547, 5.174, 7.383], [3.906, 0.121, 8.751], [10.281, 8.68, 9.9], [8.208, 7.57, 8.739], [5.4, 6.366, 7.306], [3.919, 6.022, 5.255], [6.625, 0.3, 8.48], [1.715, 1.569, 8.281], [3.753, 2.1, 10.404], [4.995, 1.237, 6.647], [9.597, 8.398, 8.47], [3.162, 4.442, 8.711], [3.12, 7.67, 7.184], [1.366, 6.71, 5.438], [6.387, 5.32, 11.437], [5.199, 6.87, 15.719], [1.479, 9.613, 23.567], [1.48, 6.115, 23.572], [1.033, 3.634, 17.356], [1.326, 1.814, 16.482], [1.477, 2.612, 23.568], [3.266, 7.046, 19.614], [7.076, 7.895, 18.619], [3.708, 0.282, 19.265], [9.872, 6.19, 19.871], [1.906, 5.689, 19.337], [5.105, 6.253, 19.812], [2.587, 9.007, 19.352], [3.884, 4.365, 21.558], [7.818, 1.822, 18.531], [9.134, 4.371, 21.557], [2.63, 7.864, 23.143], [3.911, 7.163, 17.75], [-0.06, 9.565, 19.923], [9.137, 7.863, 21.558], [9.407, 2.29, 15.974], [2.626, 0.863, 23.14], [6.405, 0.866, 21.755], [7.643, 3.352, 17.126], [0.044, 9.613, 22.038], [5.295, 6.115, 22.042], [1.011, 9.432, 18.154], [8.883, 7.95, 19.518], [9.131, 0.87, 21.555], [1.159, 4.365, 21.753], [9.17, 9.617, 23.506], [9.168, 2.617, 23.508], [1.378, 3.288, 14.852], [9.172, 6.115, 23.514], [7.886, 4.356, 15.16], [7.17, 8.004, 13.684], [3.83, 8.359, 15.991], [0.268, 4.53, 19.061], [6.409, 4.366, 21.752], [5.149, 1.304, 18.287], [-0.032, 2.657, 19.879], [9.811, 8.876, 15.205], [3.88, 0.864, 21.558], [6.731, 6.114, 23.571], [3.921, 9.616, 23.516], [8.03, 0.011, 13.968], [5.078, 0.905, 16.045], [7.876, 0.865, 23.14], [9.247, 4.527, 17.627], [3.921, 6.112, 23.511], [7.88, 7.864, 23.142], [1.164, 7.864, 21.752], [2.627, 4.362, 23.142], [6.728, 2.617, 23.569], [6.411, 7.863, 21.754], [5.291, 2.616, 22.042], [6.73, 9.613, 23.568], [9.354, 0.996, 19.422], [7.719, 6.808, 16.313], [5.292, 9.614, 22.043], [5.178, 9.624, 19.95], [2.76, 8.785, 14.193], [0.041, 2.615, 22.039], [7.267, 10.289, 16.64], [7.878, 4.365, 23.141], [1.155, 0.864, 21.751], [8.973, 0.296, 15.613], [0.043, 6.116, 22.042], [8.058, 9.914, 19.714], [5.864, 6.481, 17.841], [3.886, 7.87, 21.561], [3.918, 2.614, 23.51], [6.268, 4.591, 17.708], [6.567, 10.15, 18.485], [5.988, 10.034, 12.359], [7.166, 5.197, 12.859], [10.175, 0.434, 17.621], [4.496, 9.744, 17.34], [2.833, 6.427, 11.035], [10.245, 4.245, 15.689], [2.11, 0.765, 18.12], [0.008, 6.132, 15.451], [4.859, 4.224, 14.374], [9.981, 8.043, 17.845], [4.112, 10.122, 13.049], [6.796, 6.335, 14.619], [1.846, 8.652, 16.519], [4.875, 1.662, 13.794], [0.638, 0.487, 15.124], [3.284, 1.78, 15.882], [6.561, 3.17, 13.862], [1.096, 9.222, 14.79], [4.932, 9.75, 14.906], [9.444, 7.377, 16.199], [3.3, 3.024, 13.986]]}, "run_times": ["melt and quench of 2 cells with the learned potential PET-MAD, 64 runs (167 atoms): 3,161 to 8,061 s each on 4 vCPUs (AMD EPYC).", "r²SCAN relaxation, 128 runs (167 atoms): 102 to 1,540 s each on 16 vCPUs (AMD EPYC, Intel Xeon).", "HSE06 single point, 4 runs (167 atoms): 429 to 644 s each on 16 vCPUs (AMD EPYC)."]}